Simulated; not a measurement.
{"title": "The binding of Al–B pairs in Mo", "host": {"structure": "body-centred cubic", "space_group": "Im-3m (229)", "sites_in_the_supercell": 108, "its_shortest_side_Å": 13.4}, "method": "Plane-wave PAW DFT in VASP 6.6.1, at 0 K and with no zero-point energy, in one periodic supercell of the ideal crystal. The learned potential PET-MAD proposed starts, and r²SCAN relaxed them. PBEsol and RPBE are single points on those structures, scaled to each one's own volume, and might themselves prefer others. All three share r²SCAN's corrections for a denser k-mesh and for elastic images. Relaxations were at a fixed lattice, at 420 eV on a 2×2×2 Γ-centred mesh. The pairs' began shaken, and any symmetry that they nearly ended with was then made exact. The guests' values are from final single points at 500 eV, on a 3×3×3 Γ-centred mesh, with Gaussian smearing of 0.2 eV extrapolated to none. The denser mesh is 5×5×5 Γ-centred, with r²SCAN's density held, so VASP warns of its stress and forces, which aren't used. The potential relaxed 37 placings of the pair, and r²SCAN 4 of those: the nearest few, and the potential's lowest. So a lower form, or a bound one further apart, can have been missed. Sites are compared without the correction for images, with a replaced atom going to the bulk. No run with a guest had spin.", "definitions": "A binding energy is the total energy of the two lone guests' cells, less that of the pair's cell and the perfect one, so it's positive where they attract. It's corrected for each cell's elastic energy with its periodic images, by point dipoles in an anisotropic continuum, from r²SCAN's stresses and stiffness in all three methods. Each guest is on the site that r²SCAN found lowest for it alone, of those listed as tried, and may shift in a pair. Only the lowest place of each sort is given, and another, such as a second kind of void, can lie within 0.03 eV. The host lacks only the atoms that the guests replace. No further vacancy, antisite or third guest takes part, and nothing precipitates, though any of those may lie far lower. Spins are collinear, with no spin–orbit coupling. A relaxation volume is that by which the free crystal would swell, and a moment is that in the atom's own sphere. A guest's neighbours are the host's atoms up to 0.35 Å beyond its nearest. A lone guest's offset of under 0.1 Å from its site may only be left from a shaken start.", "lab_check": "Pairs of a substitutional and an interstitial guest missed our mark against measurements. For O with Ti, V and Ta in Nb, r²SCAN binds too weakly by 0.19, 0.14 and 0.24 eV (27, 25 and 80%), so its mean error is 37% of their mean binding, where the mark was 30%. The signs and the order are right. Those measurements (Lauf and Altstetter, Acta Metall. 27, 1979) rest on a model of trapping in alloys of a few per cent. No other host, and no interstitial but O, was checked.", "known_errors": "The cell's size is probably the largest error. Going from 108 to 256 atoms moved r²SCAN's binding energy of the closest pair by 0.004 eV (2%) for Al–Al in Cu and 0.005 (10%) for Cu–Cu in Al, but by 0.08 (48%) for Ti–O in Al, whose greatest fell by 0.06 (60%). So one of under about 0.1 eV may be the cell's, even where the methods agree. Relaxing at the coarser settings can leave 0.02 eV, which is 20% of a weak binding of 0.1 eV. In five cases, denser meshes moved r²SCAN's by up to 0.024 eV (at most 14% of a case's largest), and the other two methods', with the shared correction, by up to 0.04 (at most 42%). In two, a higher cutoff with harder datasets moved them by up to 0.008 eV (5%). Those tests moved a lone guest's relaxation volume by up to 1.3 Å³ (20%). A harder search with the same potential, from another seed, found no lower pair in 6 of 6 cases. All these tests were in Al or Cu, but for one of the self-consistent mesh in Mo. Halving the smearing moves a binding energy by 0.005 eV on average (5% of a weak one), and by up to 0.025. No second code has repeated these values.", "host's_volume_per_atom_Å³": {"r²SCAN": 15.7, "PBEsol": 15.36, "RPBE": 16.04}, "lone_guests_in_r²SCAN": {"Al": {"site": "in place of Mo", "neighbours_Å": "8 Mo at 2.76", "off_its_site_Å": 0.0, "Bader_charge": 1.05, "relaxation_volume_Å³": -1.1, "principal_elastic_dipoles_eV": [-1.8, -1.8, -1.8]}, "B": {"site": "between the sites", "other_sites_tried_eV_above_it": {"off-centre in a vacancy of Mo": 0.4}, "neighbours_Å": "2 Mo at 1.99, 4 Mo at 2.21", "Bader_charge": -1.0, "relaxation_volume_Å³": 10.0, "principal_elastic_dipoles_eV": [11.3, 11.3, 28.1]}}, "pairs": [{"distance_Å": 1.96, "binding_energy_eV": {"r²SCAN": 0.354, "PBEsol": 0.329, "RPBE": 0.275}, "of_which_the_corrections_eV": {"for_images": -0.017, "to_the_densest_mesh": -0.054}, "r²SCAN": {"shared_neighbours": 4, "change_in_relaxation_volume_Å³": -1.8, "host's_largest_move_Å": 0.4, "Al": {"neighbours_Å": "4 Mo at 2.61, 1 Mo at 2.78, 4 Mo at 2.94", "off_its_site_Å": 0.4, "Bader_charge": 1.59}, "B": {"neighbours_Å": "1 Mo at 2.00, 4 Mo at 2.19", "Bader_charge": -1.46}}}, {"distance_Å": 2.21, "binding_energy_eV": {"r²SCAN": -0.31, "PBEsol": -0.325, "RPBE": -0.317}, "of_which_the_corrections_eV": {"for_images": -0.003, "to_the_densest_mesh": -0.02}, "r²SCAN": {"shared_neighbours": 4, "change_in_relaxation_volume_Å³": 0.2, "host's_largest_move_Å": 0.4, "Al": {"neighbours_Å": "2 Mo at 2.76, 4 Mo at 2.77, 2 Mo at 2.99, 2 Mo at 3.10", "off_its_site_Å": 0.01, "Bader_charge": 1.27}, "B": {"neighbours_Å": "2 Mo at 1.98, 2 Mo at 2.19, 1 Mo at 2.23", "Bader_charge": -1.25}}}, {"distance_Å": 3.51, "binding_energy_eV": {"r²SCAN": 0.122, "PBEsol": 0.123, "RPBE": 0.112}, "of_which_the_corrections_eV": {"for_images": -0.004, "to_the_densest_mesh": -0.023}, "r²SCAN": {"shared_neighbours": 2, "change_in_relaxation_volume_Å³": 0.0, "host's_largest_move_Å": 0.42, "Al": {"neighbours_Å": "4 Mo at 2.76, 2 Mo at 2.77, 2 Mo at 2.79", "off_its_site_Å": 0.01, "Bader_charge": 1.03}, "B": {"neighbours_Å": "1 Mo at 1.98, 1 Mo at 1.99, 2 Mo at 2.20, 2 Mo at 2.21", "Bader_charge": -1.0}}}, {"distance_Å": 4.77, "binding_energy_eV": {"r²SCAN": 0.364, "PBEsol": 0.342, "RPBE": 0.324}, "of_which_the_corrections_eV": {"for_images": -0.013, "to_the_densest_mesh": -0.031}, "r²SCAN": {"shared_neighbours": 1, "change_in_relaxation_volume_Å³": -0.4, "host's_largest_move_Å": 0.47, "Al": {"neighbours_Å": "4 Mo at 2.73, 1 Mo at 2.78, 4 Mo at 2.80, 1 Mo at 3.03", "off_its_site_Å": 0.09, "Bader_charge": 1.2}, "B": {"neighbours_Å": "1 Mo at 1.99, 1 Mo at 2.00, 4 Mo at 2.21", "Bader_charge": -1.02}}}], "greatest_binding_energy_of_these_eV": {"r²SCAN": 0.364, "PBEsol": 0.342, "RPBE": 0.324}, "the_methods'_agreement": {"the_closest_form": "attracts in r²SCAN, PBEsol and RPBE", "each_method's_lowest_form": "attracts in r²SCAN, PBEsol and RPBE", "methods_that_prefer_another_form_than_r²SCAN's_by_over_0.02_eV": "none"}, "pairing_constant": {"about": "The number of pairs over the product of the lone guests' numbers, all three counted per host atom, in a dilute solution at equilibrium. It's summed over the listed forms that bind, each by its number of orientations, and has no vibrational or magnetic entropy, so it's good only to an order of magnitude at best. It's less sure where a lone guest rattles on its site, as F does in Cu, whose 24 orientations could as well count as one. The guests may not move fast enough to reach it.", "log10_at_100_°C": {"r²SCAN": 5.5, "PBEsol": 5.1, "RPBE": 4.8}, "log10_at_400_°C": {"r²SCAN": 3.3, "PBEsol": 3.1, "RPBE": 2.9}}, "atoms_near_r²SCAN's_lowest_pair_Å": "Al 0.00 0.00 0.00; B 0.00 0.00 4.77; Mo 0.00 0.00 2.78; Mo 0.00 0.00 6.77; Mo -1.56 1.56 4.82; Mo -1.56 -1.56 4.82; Mo 1.56 -1.56 4.82; Mo 1.56 1.56 4.82; Mo 1.60 -1.60 -1.53; Mo -1.60 1.60 -1.53; Mo 1.60 1.60 -1.53; Mo -1.60 -1.60 -1.53; Mo 1.62 1.62 1.61; Mo -1.62 -1.62 1.61; Mo -1.62 1.62 1.61; Mo 1.62 -1.62 1.61; Mo 0.00 0.00 -3.03; Mo 3.14 0.00 0.06; Mo 0.00 3.14 0.06; Mo 0.00 -3.14 0.06; Mo -3.14 0.00 0.06", "doubts": ["Some of these results are doubtful; see the notes after them."], "notes_on_the_results": {"doubts": ["So strong a binding so far apart may mean that a lone guest's lowest form was missed.", "r²SCAN's binding energy is still +0.36 eV in the farthest form, so further shells, and the guests' periodic images, may matter too."]}, "run_times": ["a reference's energy against its size, by r²SCAN in VASP (1 atoms): 62 s on 32 vCPUs (AMD EPYC).", "a reference's energy against its size, by PBEsol in VASP (1 atoms): 46 s on 32 vCPUs (AMD EPYC).", "a reference's energy against its size, by RPBE in VASP (1 atoms): 48 s on 32 vCPUs (AMD EPYC).", "a relaxation by r²SCAN at the quick settings, in VASP, 10 runs (108 to 109 atoms): 2,053 to 7,519 s each on 32 vCPUs (AMD EPYC, Intel Xeon).", "the strained host, for its stiffness, by r²SCAN in VASP, 6 runs (1 atoms): 311 to 1,766 s each on 32 vCPUs (AMD EPYC).", "tests of the perfect cell for a distortion and a moment, by r²SCAN in VASP (108 atoms): 12,443 s on 32 vCPUs (AMD EPYC).", "a single point by r²SCAN at the final settings, and on a denser mesh with its density held, in VASP, 9 runs (108 to 109 atoms): 3,235 to 10,527 s each on 32 vCPUs (AMD EPYC, Intel Xeon).", "a search with the learned potential PET-MAD, 6 runs: 39 to 103 s each on 8 vCPUs (AMD EPYC).", "a single point by PBEsol at the final settings, in VASP, 7 runs (108 to 109 atoms): 824 to 1,819 s each on 32 vCPUs (AMD EPYC, Intel Xeon).", "a single point by RPBE at the final settings, in VASP, 7 runs (108 to 109 atoms): 578 to 2,421 s each on 32 vCPUs (AMD EPYC, Intel Xeon)."]}